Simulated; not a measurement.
{"formula": "Sc4Pd7Ga6", "space_group": "Im-3m", "property": "Bader charges", "method": {"name": "r²SCAN, with Bader's analysis of the density", "program": "our DFT code", "known_error": "In our tests on over 100 crystals, our DFT code's and VASP's mean charges of an element differed by 0.01 e in the median, and by about 0.3 e at most, in perchlorates, where our DFT code's match a calculation with all the electrons."}, "notes": ["A Bader charge is not an oxidation state: in a salt it's usually smaller, and in an alloy it also counts how the atoms share the space.", "Our own script averages the atoms' charges, and gives any maximum of the density on a bond between two like atoms of a non-metal or metalloid to those atoms.", "Electrons between the atoms, as in an electride, count as an atom's unless the density has a maximum there."], "structure": {"cell": {"a": 8.245}, "sites": [["Sc", "8c", 0.25, 0.25, 0.25], ["Pd", "2a", 0, 0, 0], ["Pd", "12d", 0.25, 0, 0.5], ["Ga", "12e", 0.313, 0, 0]], "relaxed_in": "r²SCAN", "starting_structure": "a calculated one from the Alexandria database"}, "values": {"mean_charges_e": {"Sc": 1.65, "Pd": -0.96, "Ga": 0.02}, "mean_basin_volumes_Å3": {"Sc": 11.1, "Pd": 19.9, "Ga": 16.1}}, "ground_state": {"method": "r²SCAN", "program": "our DFT code", "energy_above_hull_meV_per_atom": 0, "magnetic_order": "none"}, "run_times": {"this_property": ["Our DFT code, r²SCAN single point with Bader charges (17 atoms, 7×7×7 k-mesh): 47 s on 4 vCPUs (Intel Xeon)."]}}